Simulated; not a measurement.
{"material": "amorphous In₅₈Ga₁₉Sn₁₆Ge₇ oxide", "family": "amorphous oxide semiconductors", "design": {"base": "In", "second": "Ge", "second_percent": 7, "third": "Ga", "third_percent": 19, "fourth": "Sn", "fourth_percent": 16}, "nominal_atomic_percent": {"Ga": 7.27, "Ge": 2.68, "In": 22.18, "O": 61.76, "Sn": 6.12}, "method": "One cell of this glass, which learned potentials quenched from the melt and DFT then relaxed. One cell's values scatter about the glass's. Springs kept the hot anions from pairing. So fast a quench leaves more disorder than a real glass has, and the composition may really crystallise or unmix. VASP then calculated the cells in r²SCAN+rVV10 at one k-point, without spin. A cell counts as relaxed if no force is over 0.15 eV/Å. A learned potential proposes how the ions follow a strain or a field, and directions in which it slides are pinned. That can leave one cell's modulus a fifth too high. The moduli are Voigt's averages, an upper bound. Neighbours are counted within 1.32 times the cation's usual distance to its three nearest anions, and their means are over the cations. The mean bond length averages each kind of bond's median. The formation energy is from the elements' crystals and molecules, whose runs had their own cutoff and k-meshes, with no correction. The electrons' responses are plain r²SCAN's. The spectrum is of independent electrons on a finer mesh, with the empty bands raised by HSE06's shift. Tauc's line is fitted where α is 30,000 to 200,000 per cm, and no gap is given where it ends well below the cells' lowest transitions. The index is at 633 nm, from ε∞ in a finite field, with that spectrum's dispersion.", "check_against_measurements": {"summary": "Against measurements on dense films and bulk glasses of oxides and oxynitrides, this method's mean error, and its root-mean-square error in a change, were: density 1% low and 5% (45 cases); Young's modulus 18% low and 21% (29 cases); index 1% high and 3% (34 cases); dielectric constant κ 3% low and 37% (76 cases); Tauc gap 13% low and 23% (31 cases, and 1 with no value). Over amorphous materials of all sorts, they were 1% high and 2% for 50 bond lengths, and 1% high and 13% for 53 coordination numbers. No formation energy or thermal conductivity was compared.", "properties": {"density": {"bar": "met", "least_change_taken_as_resolved": "12%"}, "Young's modulus": {"bar": "missed, with an error in a change of 21% (23% among films), against a bar of 11% and 64% for predicting no change", "least_change_taken_as_resolved": "26%"}, "refractive index": {"bar": "missed, with an error in a change of 4.1% among films, against a bar of 3.5% and 19% for predicting no change", "least_change_taken_as_resolved": "7%"}, "dielectric constant κ": {"bar": "missed, with an error in a change of 37% (45% among films), against a bar of 15% and 90% for predicting no change", "least_change_taken_as_resolved": "57%"}, "mean bond length": {"bar": "missed, with an error in a change of 2.7% among films, against a bar of 2% and 22% for predicting no change", "least_change_taken_as_resolved": "4%"}, "mean coordination number": {"bar": "missed, with an error in a change of 13% (15% among films), against a bar of 10% and 69% for predicting no change", "least_change_taken_as_resolved": "17%"}}}, "atoms_in_the_cell": {"Ga": 7, "Ge": 2, "In": 23, "O": 63, "Sn": 7}, "density_g_per_cm3": 6.307, "youngs_modulus_gpa": 98.723, "mean_coordination": 5.385, "mean_bond_length_angstrom": 2.077, "formation_energy_ev_per_atom": -1.799, "bulk_modulus_gpa": 106.664, "shear_modulus_gpa": 36.68, "failures": [], "structure_from_the_learned_potential": {"cubic_cell_side_angstrom": 11.061, "positions_angstrom": {"Ga": [[1.888, 5.61, 9.977], [2.656, 0.597, 5.752], [6.258, 2.7, 0.86], [1.438, 8.608, 0.473], [3.374, 6.536, 1.621], [7.924, 6.355, 8.617], [5.982, 2.566, 8.979]], "Ge": [[6.572, 10.074, 10.926], [7.519, 0.012, 5.326]], "In": [[2.829, 8.042, 6.859], [9.698, 4.134, 9.938], [4.073, 7.956, 9.824], [9.91, 5.381, 4.248], [3.485, 0.113, 9.649], [7.192, 8.643, 2.662], [4.893, 7.941, 4.579], [8.789, 3.022, 6.894], [9.614, 7.059, 1.057], [9.637, 9.438, 9.498], [3.506, 4.986, 4.281], [0.84, 0.872, 0.973], [2.826, 3.204, 8.415], [5.141, 0.361, 2.967], [10.96, 5.665, 7.377], [5.0, 5.882, 7.643], [0.709, 4.147, 2.05], [10.72, 8.867, 6.227], [5.295, 2.614, 5.986], [8.948, 1.406, 0.106], [0.183, 0.94, 8.273], [9.902, 10.193, 3.311], [5.46, 10.243, 7.446]], "O": [[4.694, 3.806, 7.885], [10.688, 3.217, 3.684], [10.664, 5.85, 2.373], [3.189, 2.411, 5.743], [5.868, 0.866, 4.938], [10.292, 4.149, 5.967], [6.218, 9.121, 5.771], [7.365, 0.005, 7.073], [0.841, 1.247, 6.033], [9.24, 8.487, 2.5], [2.861, 8.35, 4.785], [2.886, 0.929, 0.349], [8.656, 1.55, 5.17], [10.747, 10.077, 7.896], [3.076, 0.142, 3.929], [1.489, 4.172, 7.202], [8.882, 9.491, 5.429], [6.231, 6.137, 9.406], [6.861, 2.858, 7.318], [5.385, 4.145, 4.546], [0.898, 7.487, 7.104], [0.164, 5.515, 9.443], [9.902, 2.434, 8.523], [10.019, 0.886, 2.222], [4.85, 2.296, 2.169], [4.671, 6.354, 3.105], [5.288, 9.811, 9.731], [7.748, 10.701, 3.553], [6.154, 4.539, 1.382], [8.618, 8.039, 8.139], [2.132, 1.313, 8.622], [7.447, 2.69, 10.257], [3.129, 6.307, 8.795], [10.673, 0.396, 10.396], [7.584, 6.526, 2.002], [1.907, 6.726, 0.338], [7.772, 2.143, 1.774], [7.047, 8.482, 0.453], [6.963, 6.27, 6.94], [0.464, 9.751, 4.52], [10.31, 3.166, 0.568], [4.703, 6.913, 0.403], [5.267, 9.318, 3.007], [3.292, 10.327, 6.871], [10.715, 8.337, 10.892], [3.99, 6.342, 5.883], [8.086, 10.678, 10.234], [0.899, 9.993, 1.797], [1.509, 4.729, 4.357], [2.91, 4.726, 1.962], [4.666, 8.182, 7.825], [6.949, 7.089, 4.326], [2.513, 9.307, 10.152], [4.951, 1.088, 8.395], [8.547, 6.015, 10.586], [8.99, 4.932, 8.123], [8.175, 4.227, 3.856], [2.672, 8.243, 1.999], [1.738, 2.402, 2.034], [2.327, 3.84, 10.389], [6.036, 0.217, 0.969], [9.676, 6.881, 5.705], [4.91, 2.854, 10.585]], "Sn": [[2.127, 9.535, 3.394], [6.586, 6.223, 0.289], [8.957, 2.316, 3.316], [1.019, 3.166, 5.49], [7.811, 7.84, 6.066], [3.359, 2.866, 0.889], [6.531, 5.269, 3.297]]}}, "structure_relaxed_by_dft": {"cubic_cell_side_angstrom": 11.042, "positions_angstrom": {"Ga": [[1.867, 5.596, 9.973], [2.641, 0.603, 5.728], [6.25, 2.696, 0.86], [1.433, 8.595, 0.466], [3.368, 6.522, 1.636], [7.902, 6.337, 8.598], [5.972, 2.572, 8.957]], "Ge": [[6.561, 10.065, 10.898], [7.511, 11.037, 5.326]], "In": [[2.817, 8.031, 6.851], [9.65, 4.125, 9.926], [4.081, 7.938, 9.802], [9.911, 5.385, 4.241], [3.485, 0.118, 9.634], [7.186, 8.628, 2.651], [4.876, 7.929, 4.566], [8.781, 2.993, 6.881], [9.602, 7.043, 1.041], [9.625, 9.433, 9.474], [3.503, 4.943, 4.285], [0.833, 0.872, 0.971], [2.814, 3.218, 8.452], [5.162, 0.351, 2.972], [10.938, 5.648, 7.374], [4.986, 5.861, 7.617], [0.724, 4.144, 2.036], [10.708, 8.847, 6.208], [5.278, 2.601, 5.991], [8.942, 1.409, 0.086], [0.19, 0.941, 8.259], [9.886, 10.184, 3.298], [5.454, 10.236, 7.42]], "O": [[4.672, 3.795, 7.871], [10.694, 3.204, 3.666], [10.648, 5.839, 2.356], [3.167, 2.435, 5.658], [5.848, 0.852, 4.954], [10.27, 4.137, 5.953], [6.213, 9.124, 5.746], [7.368, 0.012, 7.084], [0.827, 1.247, 6.02], [9.236, 8.478, 2.48], [2.839, 8.334, 4.78], [2.884, 0.908, 0.363], [8.643, 1.538, 5.152], [10.717, 10.067, 7.861], [3.087, 0.136, 3.912], [1.468, 4.143, 7.21], [8.864, 9.49, 5.408], [6.198, 6.116, 9.388], [6.853, 2.883, 7.301], [5.397, 4.126, 4.546], [0.893, 7.469, 7.115], [0.142, 5.498, 9.442], [9.87, 2.415, 8.533], [10.01, 0.888, 2.212], [4.853, 2.287, 2.184], [4.667, 6.334, 3.111], [5.276, 9.802, 9.704], [7.708, 10.684, 3.526], [6.133, 4.534, 1.38], [8.587, 8.035, 8.131], [2.136, 1.318, 8.608], [7.436, 2.714, 10.233], [3.122, 6.278, 8.792], [10.664, 0.376, 10.367], [7.579, 6.513, 1.995], [1.88, 6.698, 0.367], [7.773, 2.143, 1.763], [7.036, 8.464, 0.436], [6.942, 6.262, 6.918], [0.467, 9.745, 4.514], [10.308, 3.151, 0.56], [4.7, 6.912, 0.414], [5.252, 9.29, 2.984], [3.284, 10.318, 6.859], [10.693, 8.318, 10.855], [3.969, 6.319, 5.866], [8.075, 10.675, 10.212], [0.885, 9.971, 1.792], [1.487, 4.77, 4.374], [2.915, 4.702, 1.99], [4.668, 8.163, 7.796], [6.95, 7.077, 4.323], [2.508, 9.283, 10.115], [4.936, 1.097, 8.353], [8.522, 5.995, 10.561], [8.968, 4.913, 8.095], [8.183, 4.224, 3.831], [2.69, 8.241, 1.994], [1.734, 2.382, 2.063], [2.307, 3.827, 10.422], [6.02, 0.229, 0.96], [9.666, 6.883, 5.696], [4.885, 2.834, 10.567]], "Sn": [[2.123, 9.523, 3.382], [6.57, 6.204, 0.288], [8.957, 2.317, 3.305], [1.017, 3.169, 5.472], [7.8, 7.834, 6.059], [3.356, 2.839, 0.92], [6.53, 5.26, 3.299]]}}, "run_times": ["melt and quench on the learned potential PET-MAD-S 1.6 (with VASP's single points, to correct its pressure), 6 runs (97 to 102 atoms): 2,515 to 6,662 s each on 16 vCPUs (AMD EPYC).", "r²SCAN+rVV10 relaxation in VASP, 6 runs (97 to 102 atoms): 3,336 to 11,197 s each on 16 vCPUs (AMD EPYC, Intel Xeon).", "r²SCAN response to a field in VASP, 4 runs (97 to 102 atoms): 1,193 to 3,449 s each on 16 vCPUs (AMD EPYC, Intel Xeon).", "r²SCAN+rVV10 force constants in VASP, 4 runs (97 to 102 atoms): 1,404 to 2,315 s each on 16 vCPUs (AMD EPYC, Intel Xeon).", "r²SCAN+rVV10 elastic constants in VASP, 6 runs (97 to 102 atoms): 2,464 to 5,058 s each on 16 vCPUs (AMD EPYC, Intel Xeon).", "HSE06 levels in VASP, 4 runs (97 to 102 atoms): 289 to 438 s each on 16 vCPUs (AMD EPYC, Intel Xeon).", "r²SCAN optical spectrum in VASP, 4 runs (97 to 102 atoms): 1,369 to 2,186 s each on 16 vCPUs (AMD EPYC, Intel Xeon)."]}